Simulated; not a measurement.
{"formula": "Co3Sn2S2", "space_group": "R-3m", "property": "sound speeds, the Debye temperature, and rough estimates of the thermal conductivity", "method": {"name": "Christoffel's equation for sound, starting from the crystal as relaxed in vdW-DF-cx", "program": "VASP 6.6.1", "run_in": "vdW-DF-cx", "by_quantity": ["Debye temperature, longitudinal speed of sound, transverse speed of sound: vdW-DF-cx, from the elastic constants"], "in_general": "The elastic constants, from strained cells in the ground state's own method, give the speeds and the Debye temperature. Cahill's model gives the conductivity of a glass, and Slack's formula a rough one for the crystal, with no scattering calculated and the anharmonicity guessed from Poisson's ratio. In our test on 51 measured crystals, with r²SCAN's elastic constants, Slack's was typically off by a factor of 2.6, either way. The ground state's own program gives the stresses. Our own scripts fit the elastic constants to them, and apply the published formulas.", "caveats": ["The ground state's runs didn't search the filling of the open d or f shell, so a state of lower energy, perhaps with a gap, may have been missed."]}, "values": {"longitudinal_sound_speed_of_a_polycrystal_in_km/s": 5.25, "shear_sound_speed_of_a_polycrystal_in_km/s": 2.96, "Debye_mean_of_the_sound_speeds_in_km/s": 3.28, "highest_sound_speed_in_any_direction_in_km/s": 5.61, "lowest_sound_speed_in_any_direction_in_km/s": 2.66, "acoustic_impedance_of_a_polycrystal_in_MRayl": 39.4, "Debye_temperature_from_the_elastic_constants_in_K": 395, "least_lattice_thermal_conductivity_at_300_K_by_Cahill's_model_in_W/(m_K)": 0.91, "lattice_thermal_conductivity_at_300_K_by_Slack's_formula_in_W/(m_K)": null}, "structure": {"cell": {"a": 5.309, "c": 13.007}, "sites": [["Co", "9d", 0.5, 0, 0.5], ["Sn", "3a", 0, 0, 0], ["Sn", "3b", 0, 0, 0.5], ["S", "6c", 0, 0, 0.2823]], "relaxed_in": "vdW-DF-cx", "starting_structure": "a measured one from the Crystallography Open Database"}, "notes_on_the_results": {"notes": ["Sound, from the elastic constants by VASP's vdW-DF-cx: in a polycrystal 5.25 km/s lengthwise and 2.96 in shear, from a bulk modulus of 119 GPa, a shear modulus of 65.8 GPa and a density of 7.51 g/cm³. Its acoustic impedance is 39.4 MRayl.", "The three waves' speeds in km/s are 5.13, 3.15 and 2.66 along a; 5.61, 3.05 and 3.05 along c. Over all directions they range from 2.66 to 5.61.", "Debye temperature: 395 K, from a mean speed of 3.28 km/s, which is over the single crystal's directions and weights the slowest waves most.", "Cahill's model gives 0.91 W/(m K) at 300 K for the conductivity that its lattice would have as a glass, which is roughly the least that it could have.", "In vdW-DF-cx it is a metal, whose electrons carry and scatter heat, so Slack's estimate is left out."]}, "run_times": {"this_calculation": ["The learned potential PET-OMat, finite-difference Hessian to precondition DFT's relaxation, 5 runs (7 atoms): 10 to 11 s each on 4 vCPUs (AMD EPYC), summing to 54 s.", "VASP, vdW-DF-cx relaxation in a fixed cell for the elastic constants, 5 runs (7 atoms, 13×13×13 k-mesh, spin-polarised): from 10 min (2 steps) to 87 min (3 steps) on 16 vCPUs, summing to 4.7 h.", "Together these used 75 vCPU-hours."]}}